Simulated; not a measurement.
{"formula": "Sr8Mn2PtN8", "space_group": "C2/m", "property": "band gap", "method": {"name": "HSE06, without phonons or spin–orbit coupling", "program": "dft", "known_error": "In our tests HSE06 left no gap in two magnets that are measured to have one of about 1 eV or more."}, "notes": ["The calculation keeps the crystal's symmetry, so it could miss a gap that needs orbitals or charges to order, or atoms to pair.", "Spin–orbit coupling, which is left out, can open a gap in a partly filled 4d or 5d shell.", "The remaining notes are on the crystal's structure and ground state.", "r²SCAN can give a metal moments that are too large, or that the real one lacks, and can choose the wrong order."], "caution": "The crystal's structure or ground state is in some doubt; see the notes after the results.", "values": {"band_gap_eV": 0.0}, "structure": {"cell": {"a": 18.706, "b": 5.319, "c": 7.467, "beta": 105.31}, "sites": [["Sr", "4i", 0.0948, 0, 0.4748], ["Sr", "4i", 0.1666, 0, 0.9699], ["Sr", "4i", 0.2986, 0, 0.6898], ["Sr", "4i", 0.473, 0, 0.2426], ["Mn", "4i", 0.3129, 0, 0.2908], ["Pt", "2a", 0, 0, 0], ["N", "4i", 0.0283, 0, 0.7605], ["N", "4i", 0.2251, 0, 0.3275], ["N", "4i", 0.3242, 0, 0.0701], ["N", "4i", 0.3915, 0, 0.486]], "relaxed_in": "r²SCAN", "starting_structure": "a guess, made by putting other elements into another crystal's structure, and relaxing or resizing it with learned potentials"}, "ground_state": {"method": "r²SCAN", "program": "dft", "energy_above_hull_meV_per_atom": 13, "band_gap_eV": 0.0, "band_gap_with_spin_orbit_eV": 0.0, "magnetic_order": "antiferromagnetic", "kind_of_order_is_decided_in_this_method": false}, "notes_on_the_results": {"notes": ["The remaining notes are on the crystal's structure and ground state.", "The magnetic order is undecided, since the lowest states are too close to rank with confidence.", "Without a U, r²SCAN may turn an insulating nitride with moments into a metal: in our tests HSE06 opened a gap of over 0.3 eV in 12 of 40 such metals."]}, "run_times": {"this_property": ["HSE06 single point with band energies, 2 runs (38 atoms, 16 k-points, bands at 9 k-points, spin-polarised): 1.7 to 2.0 min each on 32 vCPUs (AMD EPYC).", "PBEsol+U single point, 4 runs (38 atoms, 5 k-points, spin-polarised): 15 to 30 s each on 4 vCPUs (AMD EPYC), summing to 93 s.", "PBEsol+U search for the lowest filling of the orbitals (38 atoms, 5 k-points, spin-polarised, light settings): 13 min on 4 vCPUs (AMD EPYC).", "Together these used 2.9 vCPU-hours."]}}